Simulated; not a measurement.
{"formula": "Ta2Nb3Mo2", "space_group": "R-3m", "property": "phonon-limited electrical resistivity", "method": {"name": "Harmonic phonons and their coupling to the electrons by linear response in r²SCAN, without spin–orbit coupling, and then the Boltzmann equation, whose result our own script scales to the converged plasma energy", "program": "dft", "known_error": "In our tests it gave 0.35 to 1.6 times the measured resistivities of 37 compounds, and typically 0.85 times."}, "notes": ["Ta and Nb are ordered here on sites with like surroundings, over which a real sample may mix them at random. The resistivity is the ordered model's. Scattering by disorder is left out, and can far outweigh the phonons', so the disordered alloy's may be many times higher.", "The mesh of phonons stands for a supercell 15 Å wide. The electrons' smearing of 0.4 eV, with which the phonons were calculated, can hide a weak charge-density wave. For the sums over the Fermi surface, the phonons and their coupling were interpolated onto a much denser mesh.", "The resistivity that is given without an axis is the inverse of the conductivity's mean over directions, the mean free path is a mean too, and the plasma energy a root mean square.", "The wire is a square one along the best of three directions at right angles, whose walls scatter every electron diffusely. Wires in other directions may differ: in our two tests on cubic metals, they gave up to 7% more in NiAl, and about twice as much in ReO₃.", "Spin–orbit coupling is left out, which may matter with Ta.", "In our tests on 20 superconductors, λ in r²SCAN was typically 1.5 times the value inferred from experiment."], "values": {"resistivity_300K_microohm_cm": 16, "resistivity_by_axis_300K_microohm_cm": {"a": 16, "c": 17}, "resistivity_rise_300K_percent_per_K": 0.36, "resistivity_77K_microohm_cm": 2.4, "resistivity_of_8nm_wire_along_best_of_three_axes_300K_microohm_cm": 24, "current_weighted_mean_free_path_300K_nm": 5.1, "drude_lifetime_300K_fs": 7.3, "electronic_thermal_conductivity_by_wiedemann_franz_300K_W_per_m_K": 46, "plasma_energy_eV": 6.5, "plasma_energy_by_axis_eV": {"a": 6.6, "c": 6.3}, "root_mean_square_fermi_speed_1e6_m_per_s": 0.54, "states_of_both_spins_at_fermi_level_per_eV_per_atom": 0.96, "electron_phonon_coupling_lambda": 0.66, "transport_electron_phonon_coupling": 0.6, "phonon_energy_below_which_half_of_the_transport_coupling_lies_meV": 19, "phonon_energy_below_which_half_of_the_resistivity_at_77K_lies_meV": 16}, "structure": {"cell": {"a": 4.61, "c": 19.657}, "sites": [["Ta", "6c", 0, 0, 0.4247], ["Nb", "3a", 0, 0, 0], ["Nb", "6c", 0, 0, 0.147], ["Mo", "6c", 0, 0, 0.2854]], "relaxed_in": "r²SCAN", "starting_structure": "a calculated one from the Alexandria database"}, "ground_state": {"method": "r²SCAN", "program": "dft", "energy_above_hull_meV_per_atom": 11, "magnetic_order": "none"}, "notes_on_the_results": {"notes": ["In μΩ cm, the resistivity is 1207 times the transport coupling, λ_tr, over the square of the plasma energy in eV, times 0.95 for how fully 300 K excites the phonons, and times 0.98 for the rest: the current favours the states that scatter least, and the bands change within kT of the Fermi level. The rise with temperature and the value at 77 K are by Ziman's formula, which at 77 K lay 10 to 80% above the full Boltzmann equation in our tests.", "The mean free path isn't scaled to the converged plasma energy, and its convergence with the mesh for the Fermi surface wasn't checked. With an eighth of the points on the mesh for the Fermi surface, the resistivity comes out within 1%, and the wire's differs by under 1%. The full mesh's density of states is within 3% of the converged one. There were 2 runs, in which the phonons' mesh, the k-points and the Fermi surface's mesh stood for supercells of the following widths. At 13, 38 and 100 Å, the softest phonons depended much on their interpolation, and λ was 0.66. The run at 15, 30 and 119 Å gave this result. At q = (0, 0, 1.5) and q = (0.5, 0, 0.5) in the reciprocal axes of the cell that is given, where a distortion would double the primitive cell, the phonons are merely interpolated, so an instability there could be missed."]}, "run_times": {"this_property": ["r²SCAN single point, 2 runs (7 atoms): 4 s (108 k-points) and 19 s (864 k-points) on 4 vCPUs (Intel Xeon).", "r²SCAN relaxation (7 atoms, 320 k-points, 6 steps): 22 s on 4 vCPUs (Intel Xeon).", "r²SCAN DFPT electron–phonon coupling with its ground state, Boltzmann resistivity and Eliashberg equations, 2 runs (7 atoms): 12 min (432 k-points, 16-point q-mesh, 8,192-point fine k- and q-mesh) and 62 min (200 k-points, 25-point q-mesh, 12,800-point fine k- and q-mesh) on 60 vCPUs (Intel Xeon).", "Together these used 73 vCPU-hours."]}}